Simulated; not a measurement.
{"fragment": "Ni(dmap)", "formula": "NiC5H12NO", "abbreviations": {"dmap": "1-dimethylamino-2-propoxide, C5H12NO"}, "face": "Ni₂Al₃(10-11)", "about": "Part of a network of reactions for the thermal atomic layer deposition of Ni2Al3 on itself. The slab was cut from the crystal at rev-vdW-DF2's lattice (a = 4.023, c = 4.895 Å), and is 8.5 Å thick, with its lowest 56% of atoms held and Al outermost. In rev-vdW-DF2 it had the lowest surface energy of 27 endings of 9 low-index faces that aren't polar, each in its smallest cell, at chemical potentials midway between those of the film's equilibria with its two neighbouring solids. In rev-vdW-DF2's tests of this slab with Cl, CO and an adatom, a finer k-mesh than the energies' moved an energy of adsorption by up to 0.01 eV (0.9%), a wider cell (where the site was the same) by 0.01 eV (0.9%), and more held layers by 0.04 eV (2.9%), where the percentages are of those energies' mean size.", "method": "Plane-wave PAW DFT. rev-vdW-DF2 made the structures and vibrations, from starts that learned potentials proposed, and r²SCAN+rVV10, optB88-vdW and RPBE are single points on those structures. optB88-vdW is close kin to rev-vdW-DF2, so their agreement shows little, and RPBE has no dispersion, so it binds large fragments too weakly. A star marks what is adsorbed. Each fragment is alone in its cell on a clean face, where a film that grows is crowded and rough. Energies are electronic, with no zero-point energy unless they say so. The slab is Al60Ni30, with its lowest 50 atoms held, in a cell of 1.21 nm² by 27.5 Å, with a dipole correction. Its k-mesh is 2×2 shifted for structures and 3×3 for energies, which are extrapolated from a Gaussian smearing of 0.2 eV. Each energy had a search for lower electronic states. rev-vdW-DF2's also tested for a magnet, and the other methods have spin only where it found one. Free molecules and solids were relaxed in rev-vdW-DF2 too, in cells and meshes of their own, and each method has one cutoff for them and the slab. Atoms count as bonded within 1.22 times the sum of their covalent radii plus 0.1 Å, and hollows of different stacking aren't told apart. Wavenumbers are with the slab held still, so by the reduced mass the stretch of a bond to one of its atoms is too low, by up to about half where that atom is much the lighter.", "search": "The learned potential PET-MAD relaxed 112 starts, which were made by docking it at random sites. It then tried 96 changes to the lowest. Another learned potential relaxed 144 more starts. DFT relaxed 5 of the proposed structures.", "known_errors": ["Against 9 binding energies of H, O and small molecules on Ru, Rh and Ir, derived from measurements, the mean absolute error was 0.33 eV (29% of the mean size) in rev-vdW-DF2, 0.49 (43%) in r²SCAN+rVV10, 0.33 (29%) in optB88-vdW and 0.29 (25%) in RPBE. In rev-vdW-DF2, all of them were too strong. RPBE's error is mostly that of NH₃ and two alkanes, which it binds too weakly or not at all. In rev-vdW-DF2, 7 differences between them of over 0.2 eV (0.61 on average) were 25% off, and 100% had the right sign. So rev-vdW-DF2 missed our pass mark (0.2 eV and 25%, with differences under 50% off and 85% right in sign). Trends between faces are barely tested. No measured case had a halogen, a precursor or a large ligand, or was on Mo or a compound.", "In all 26 whole reactions that were checked against tabulated enthalpies (of metal halides, carbonyls and RuO₄), all four methods put the way from the gaseous precursor to the film too far uphill, by a mean 1.6 to 1.9 eV a molecule (47% to 57% of the mean size). Their spread doesn't show this error, and how it's shared among the steps is unknown.", "A random 75 early fragments were searched again, about three times as hard and from another seed. In rev-vdW-DF2 that found a state over 0.1 eV lower (3% of a mean formation energy) in 6 of them, by at most 0.8 eV. The larger ones among them had had about 50 to 65 starts on PET-MAD, where later ones have 112."], "formation_energy_eV": {"reaction": "Ni(solid) + 5 CH4(g) + H2O(g) + NH3(g) → Ni(dmap)* + 6.5 H2(g)", "rev-vdW-DF2": 1.63, "r²SCAN+rVV10": 2.18, "optB88-vdW": 1.37, "RPBE": 3.78, "range": "2.41 eV, 108% of their mean size (0.81 eV without RPBE)", "signs": "agree"}, "in_rev-vdW-DF2": {"bonded": "Ni to 4 Al; O to 2 Al", "bonds_to_the_slab_Å": {"Ni1–Al(s)": [2.36, 2.37, 2.37, 2.4], "O8–Al(s)": [1.92, 1.99]}, "own_bonds_Å": {"C2–C6": 1.52, "C6–O8": 1.44, "C6–C9": 1.53, "Ni1–N12": 2.04, "C9–N12": 1.49, "N12–C13": 1.48, "N12–C17": 1.48}, "bader_charge_e": -2.59, "bader_charges_e": {"Ni1": -1.71, "C2": 0.02, "C6": 0.48, "O8": -1.42, "C9": 0.3, "N12": -0.94, "C13": 0.29, "C17": 0.29}, "work_function_eV": {"clean": 3.87, "with_it": 2.83}, "largest_move_of_a_slab_atom_Å": 0.45, "wavenumbers_cm-1": "33 51 90 118 139 150 177 194 198 213 233 262 271 276 307 345 420 452 477 532 547 822 847 907 918 984 999 1046 1076 1081 1110 1148 1163 1219 1264 1286 1312 1353 1363 1386 1406 1423 1428 1430 1434 1440 1441 1450 2820 2867 2870 2877 2927 2978 2995 2997 3003 3008 3039 3042", "poses_and_their_eV_above_it_on_the_structures_mesh": [["Ni to 4 Al; O to 2 Al", 0.0], ["Ni to 4 Al; O to 2 Al", 0.08], ["Ni to 4 Al and 1 Ni; O to 2 Al", 0.21], ["Ni to 4 Al; O to 1 Al", 0.21]], "structure_Å": "Ni1 0.00 0.00 1.49; C2 3.94 2.07 3.50; H3 4.83 2.08 2.84; H4 3.73 3.11 3.79; H5 4.18 1.48 4.39; C6 2.75 1.47 2.77; H7 2.98 0.41 2.50; O8 2.51 2.20 1.55; C9 1.49 1.51 3.64; H10 1.78 1.50 4.71; H11 0.98 2.47 3.45; N12 0.51 0.42 3.41; C13 1.03 -0.85 4.00; H14 1.19 -0.72 5.09; H15 1.97 -1.13 3.51; H16 0.30 -1.65 3.83; C17 -0.76 0.77 4.09; H18 -1.17 1.69 3.64; H19 -1.48 -0.04 3.95; H20 -0.59 0.93 5.17; Al(s) -1.59 0.94 0.01; Al(s) 1.53 -0.93 -0.06; Al(s) 1.10 1.73 0.24; Al(s) -1.04 -1.65 0.14; Al(s) 3.75 2.52 0.12"}, "run_times": ["a search for a fragment's poses with the learned potential PET-MAD (110 atoms): 1,114 s on 16 vCPUs (Intel Xeon).", "relaxations with a learned potential, and not DFT (110 atoms): 31 s on one shared H100.", "rev-vdW-DF2 relaxation of a slab, 6 runs (90 to 110 atoms): 31 to 863 s each on 16 vCPUs (AMD EPYC, Intel Xeon).", "rev-vdW-DF2 single point on a slab, with a search for lower electronic states, 3 runs (90 to 110 atoms): 22 to 730 s each on 16 vCPUs (AMD EPYC, Intel Xeon).", "r²SCAN+rVV10 single point on a slab, with a search for lower electronic states, 2 runs (90 to 110 atoms): 209 to 263 s each on 16 vCPUs (Intel Xeon).", "optB88-vdW single point on a slab, with a search for lower electronic states, 2 runs (90 to 110 atoms): 64 to 123 s each on 16 vCPUs (AMD EPYC, Intel Xeon).", "RPBE single point on a slab, with a search for lower electronic states, 2 runs (90 to 110 atoms): 90 to 205 s each on 16 vCPUs (Intel Xeon).", "rev-vdW-DF2 force constants of an adsorbate by finite differences in the DFT code, 4 runs (110 atoms): 431 to 698 s each on 16 vCPUs (AMD EPYC, Intel Xeon)."]}